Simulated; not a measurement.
{"formula": "FeAl2(PO4)3", "space_group": "P1", "property": "Bader charges", "method": {"name": "r²SCAN+U (U = 2.5 eV on Fe), with Bader's analysis of the density", "program": "our DFT code", "known_error": "In our tests on over 100 crystals, our DFT code's and VASP's mean charges of an element differed by 0.01 e in the median, and by about 0.3 e at most, in perchlorates, where our DFT code's match a calculation with all the electrons."}, "notes": ["Sites are numbered by element in the order of the structure's list, and are given only where an element's atoms differ by 0.05 e or more.", "A Bader charge is not an oxidation state: in a salt it's usually smaller, and in an alloy it also counts how the atoms share the space.", "Our own script averages the atoms' charges, and gives any maximum of the density on a bond between two like atoms of a non-metal or metalloid to those atoms.", "The remaining notes are on the crystal's structure and ground state.", "In our tests on oxides, the gap in r²SCAN with a U missed measured ones by 0.5 eV on average, and was about as often too wide as too narrow.", "r²SCAN+U can choose the wrong magnetic order, or give one to a crystal that really has none."], "structure": {"cell": {"a": 5.046, "b": 7.031, "c": 15.166, "alpha": 90.06, "beta": 89.86, "gamma": 90.09}, "sites": [["Fe", "1a", -0.0157, 0.0023, 0.0017], ["Fe", "1a", -0.0118, 1.001, 0.3374], ["Al", "1a", 0.0013, 0.9958, 0.6698], ["Al", "1a", 0.6008, 0.4977, 0.4687], ["Al", "1a", 0.6036, 0.4999, 0.7972], ["Al", "1a", 0.6049, 0.5019, 0.1324], ["P", "1a", 0.1031, 0.7458, 0.5079], ["P", "1a", 0.1057, 0.7471, 0.8332], ["P", "1a", 0.1074, 0.7475, 0.1702], ["P", "1a", 0.4846, 0.2583, 0.2995], ["P", "1a", 0.481, 0.2575, 0.9645], ["P", "1a", 0.5005, 0.2438, 0.632], ["O", "1a", 0.0372, 0.9238, 0.7791], ["O", "1a", 0.0387, 0.9282, 0.1186], ["O", "1a", 0.0387, 0.9237, 0.4537], ["O", "1a", 0.0656, 0.7957, 0.6053], ["O", "1a", 0.0681, 0.7942, 0.9311], ["O", "1a", 0.069, 0.7888, 0.2686], ["O", "1a", 0.1876, 0.2173, 0.3103], ["O", "1a", 0.1833, 0.2188, 0.975], ["O", "1a", 0.2125, 0.1844, 0.6462], ["O", "1a", 0.3902, 0.6867, 0.4919], ["O", "1a", 0.3941, 0.6918, 0.8166], ["O", "1a", 0.3958, 0.6934, 0.153], ["O", "1a", 0.5399, 0.3019, 0.5359], ["O", "1a", 0.5422, 0.3146, 0.2042], ["O", "1a", 0.5398, 0.3133, 0.8692], ["O", "1a", 0.5652, 0.4147, 0.6905], ["O", "1a", 0.5639, 0.4207, 0.025], ["O", "1a", 0.5654, 0.4226, 0.36], ["O", "1a", 0.6303, 0.0741, 0.9873], ["O", "1a", 0.6358, 0.0758, 0.3223], ["O", "1a", 0.6789, 0.075, 0.6538], ["O", "1a", 0.9231, 0.5794, 0.4829], ["O", "1a", 0.9282, 0.5794, 0.8081], ["O", "1a", 0.9299, 0.5814, 0.1425]], "relaxed_in": "r²SCAN+U (U = 2.5 eV on Fe)", "starting_structure": "a calculated one from the Materials Project"}, "values": {"mean_charges_e": {"Fe": 1.97, "Al": 2.6, "P": 3.93, "O": -1.58}, "charges_of_unlike_sites_e": {"O1": -1.63, "O2": -1.48, "O3": -1.48, "O4": -1.63, "O5": -1.48, "O6": -1.47, "O7": -1.47, "O8": -1.47, "O9": -1.64, "O10": -1.64, "O11": -1.64, "O12": -1.63, "O13": -1.64, "O14": -1.63, "O15": -1.63, "O16": -1.64, "O17": -1.63, "O18": -1.63, "O19": -1.48, "O20": -1.48, "O21": -1.64, "O22": -1.64, "O23": -1.63, "O24": -1.63}, "mean_basin_volumes_Å3": {"Fe": 9.9, "Al": 3.5, "P": 2.7, "O": 19.2}}, "ground_state": {"method": "r²SCAN+U", "program": "our DFT code", "energy_above_hull_meV_per_atom": 15, "magnetic_order": "antiferromagnetic"}, "notes_on_the_results": {"notes": ["The basins leave out 5% of the cell, where the density is under 0.001 electrons per bohr³."]}, "run_times": {"this_property": ["Our DFT code, r²SCAN+U single point with Bader charges (72 atoms, 48 k-points, spin-polarised): 5.9 min on 16 vCPUs (AMD EPYC)."]}}